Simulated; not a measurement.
{"formula": "TlAgTe", "space_group": "Pnma", "property": "surface energy and band edges", "of": {"face": "(0 0 1)", "termination": "Tl, with Te at 1.74 Å beneath it as cut"}, "method": {"name": "r²SCAN+rVV10 on a slab, with HSE06 for the band edges that are marked so", "program": "dft", "known_error": "In our tests on ten faces, ionisation energies were on average 0.4 eV off in HSE06 and 0.8 in r²SCAN, and up to 1.1 and 1.7 too low (MgO), and seven faces' affinities 0.3 and 0.4 eV off on average, and up to 0.9 and 1.2; the surface energy is untested."}, "notes": ["The cut isn't flat, but goes round some atoms.", "The cut breaks 14.1 Tl–Te (3.60 to 3.63 Å) and 4.7 Ag–Te (2.79 Å) bonds per nm², besides 9.4 Tl–Tl (3.69 Å) and 4.7 Tl–Ag (3.45 Å) contacts, for the two new faces together.", "The slab is bare and stoichiometric. A learned potential (PET-OMat) chose its cut and starting positions, from which r²SCAN+rVV10 relaxed it, with its middle held. A reconstruction may have been missed.", "The remaining notes are on the crystal's structure and ground state.", "r²SCAN+rVV10 puts Cu's and Ag's filled d levels too high, so such a compound's gap is typically 0.6 to 1.1 eV too narrow, and can close.", "With spin–orbit coupling a gap in r²SCAN+rVV10 is usually too narrow, so it needn't be nearer the real one than the gap without."], "caution": "Some of these results are doubtful; see the notes after them.", "structure": {"cell": {"a": 8.696, "b": 4.885, "c": 7.823}, "sites": [["Tl", "4c", 0.0144, 0.25, 0.1761], ["Ag", "4c", 0.335, 0.25, 0.916], ["Te", "4c", 0.1842, 0.25, 0.6013]], "relaxed_in": "r²SCAN+rVV10", "starting_structure": "a measured one from the Crystallography Open Database", "slab": {"atoms": 36, "thickness_A": 23.5, "surface_cell": {"a": 4.88, "b": 8.7, "gamma": 90.0}}}, "values": {"surface_energy_J_per_m2": 0.45, "ionisation_energy_eV": 4.2, "electron_affinity_eV": 3.36, "ionisation_energy_hse06_eV": 4.34, "electron_affinity_hse06_eV": 3.25, "gap_at_face_eV": 0.84, "tensile_surface_stress_averaged_over_directions_N_per_m": 0.8, "outer_atoms_move_out_from_slab_middle_A": {"Tl": -0.28}}, "ground_state": {"method": "r²SCAN+rVV10", "program": "dft", "energy_above_hull_meV_per_atom": 0, "magnetic_order": "none"}, "notes_on_the_results": {"notes": ["Relaxing moves Ag atoms by up to 1.2 Å, so the values are of a face that has rearranged, and may no longer end as it was cut.", "The values leave out spin–orbit coupling, which takes the crystal's gap from 0.84 to 0.59 eV, and can move both band edges.", "Another cut of this face, which the learned potential puts about as low or lower, wasn't calculated to the end or failed a check."]}, "run_times": {"this_property": ["The learned potential PET-OMat, first guess at the structure, which DFT may not use (12 atoms): 8 s on 4 vCPUs (Intel Xeon).", "The learned potential PET-OMat, screening and relaxations of candidate slabs, 3 runs (at most 128 atoms): from 34 s (1 face) to 7.8 min (14 faces) on 16 vCPUs, summing to 9.3 min.", "r²SCAN+rVV10 relaxation in a fixed cell, 7 runs (cell with vacuum): from 13 s (24 atoms, 15 k-points, 6 steps) to 1.7 min (36 atoms, 15 k-points, 7 steps) on 16 vCPUs, summing to 6.3 min.", "r²SCAN+rVV10 relaxation in a fixed cell, 2 runs (24 atoms, cell with vacuum): 97 s (10 k-points, 6 steps) and 2.0 min (15 k-points, 9 steps) on 4 vCPUs (Intel Xeon).", "r²SCAN+rVV10 single point, 9 runs: from 15 s (12 atoms, 108 k-points) to 56 s (24 atoms, 8 k-points, cell with vacuum) on 4 vCPUs, summing to 5.9 min.", "r²SCAN+rVV10 single point, 7 runs (cell with vacuum): from 30 s (24 atoms, 12 k-points) to 78 s (36 atoms, 24 k-points) on 16 vCPUs (Intel Xeon), summing to 5.1 min.", "r²SCAN+rVV10 single point with band energies, 4 runs (36 atoms, cell with vacuum): from 44 s (18 k-points, bands at 18 k-points) to 2.7 min (24 k-points, bands at 22 k-points) on 16 vCPUs, summing to 7.5 min.", "r²SCAN+rVV10 single point with band energies, 2 runs (12 atoms, bands at 1 k-point): 17 s (54 k-points) and 18 s (72 k-points) on 4 vCPUs (Intel Xeon).", "HSE06 single point with band energies (12 atoms, 54 k-points, bands at 9 k-points): 52 s on 16 vCPUs (Intel Xeon).", "HSE06 single point (12 atoms, 54 k-points): 2.4 min on 16 vCPUs (AMD EPYC).", "HSE06 single point, 4 runs (24 atoms, cell with vacuum): from 2.0 min (8 k-points) to 5.4 min (12 k-points) on 16 vCPUs (Intel Xeon), summing to 12 min.", "Together these used 12 vCPU-hours.", "These runs were for 5 cuts of its faces together."]}}